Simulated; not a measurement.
{"series": "RuCp2* → Ru(cyclo[CCHCHCHCH])(Cp)* + H* (Cp is cyclopentadienyl, C5H5) on RuAl(100)", "what_changes": "the layer that covers the face", "about": "These values are gathered from the members' own records, and the series may have further members that aren't given here. A pair of members is compared in the methods that have both. The methods disagree on it if two put it in opposite orders, each by more than any stated margin, and it's otherwise too close to tell if one is within that margin. Signs are counted likewise. A percentage is null where the mean size is within the margin. Agreement between methods doesn't show that they're right.", "quantities": [{"quantity": "the top above the free molecule, in eV", "methods_and_checks": ["Plane-wave PAW DFT. rev-vdW-DF2 made the structures and vibrations, from starts that learned potentials proposed, and r²SCAN+rVV10, optB88-vdW and RPBE are single points on those structures. optB88-vdW is close kin to rev-vdW-DF2, so their agreement shows little. RPBE has no dispersion, so it binds large fragments too weakly, to the slab and to each other. A star marks what is adsorbed. Energies are electronic, with no zero-point energy unless they say so. PET-MAD ran with D3 dispersion. A covered cell keeps its whole layer, and no barrier to getting through that is counted. Against 15 barriers of small molecules on Ru, Rh, Ir and NiAl, derived from measurements (three are those of functionals that match molecular beams, one of them RPBE), the mean absolute error was 0.41 eV (46% of the mean size) in rev-vdW-DF2, 0.50 (55%) in r²SCAN+rVV10, 0.35 (39%) in optB88-vdW and 0.16 (18%) in RPBE. On average rev-vdW-DF2 put the 7 from the gas 0.56 eV (77%) too low, the 5 splittings on the surface 0.29 eV (31%) too low and the 3 recombinations 0.28 eV (22%) too high. In rev-vdW-DF2, 29 differences between them of over 0.2 eV (0.87 on average) were 58% off, and 86% had the right sign. So rev-vdW-DF2 missed our pass mark (0.2 eV and 25%, with differences under 50% off and 85% right in sign). RPBE met it. Trends between faces are barely tested. No measured case had a halogen, a precursor or a large ligand, or was on Mo or a silicide. That check is of clean faces. Among spectators only two values were checked, water's binding among O on Ru and CO's barrier to burning among O on Rh (with 0.44 of a layer, against the measured 0.5), and the mean absolute error was 0.18 eV (20% of the mean size) in rev-vdW-DF2, 0.33 (37%) in r²SCAN+rVV10, 0.18 (21%) in optB88-vdW and 0.27 (30%) in RPBE. These are too few for a pass."], "members": [{"member": "none", "rev-vdW-DF2": 0.43, "r²SCAN+rVV10": 0.44, "optB88-vdW": 0.36, "RPBE": 1.46}, {"member": "CH3CH(CH2)CH3*, 5 in the cell, or 3.1 a nm² (CH3CH(CH2)CH3 is isobutyl, C4H9)", "note": "Its own record lists doubts.", "rev-vdW-DF2": 0.69, "r²SCAN+rVV10": 0.64, "optB88-vdW": 0.4, "RPBE": 3.01}, {"member": "C2H5*, 8 in the cell, or 5.0 a nm²", "rev-vdW-DF2": 1.6, "r²SCAN+rVV10": 1.46, "optB88-vdW": 1.48, "RPBE": 3.8}, {"member": "CH3*, 10 in the cell, or 6.2 a nm²", "r²SCAN+rVV10": 0.71, "optB88-vdW": 0.75, "RPBE": 2.77}, {"member": "Al*, 24 in the cell, or 14.9 a nm²", "note": "Its own record lists doubts.", "rev-vdW-DF2": 0.34, "r²SCAN+rVV10": 0.24, "optB88-vdW": 0.23, "RPBE": 1.7}, {"member": "H*, 26 in the cell, or 16.1 a nm²", "note": "Its own record lists doubts.", "rev-vdW-DF2": -0.84, "r²SCAN+rVV10": -0.94, "optB88-vdW": -0.95, "RPBE": 0.49}, {"member": "Ru*, 36 in the cell, or 22.3 a nm²", "note": "Its own record lists doubts.", "rev-vdW-DF2": -4.82, "r²SCAN+rVV10": -4.8, "optB88-vdW": -4.53, "RPBE": -2.05}]}]}